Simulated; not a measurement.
{"formula": "FeNi", "space_group": "P6_3/mmc", "property": "optical response and colour of a metal", "method": {"name": "r²SCAN", "program": "dft", "known_error": "In our tests on 21 metals, its reflectance near 633 nm missed the measured one by 4 percentage points in the median, but by 19 to 28 in copper, TiN and AuAl₂, and in an earlier test by 38 in VN."}, "notes": ["The spectrum is that of independent particles, without local fields or spin–orbit coupling. The free electrons' damping isn't calculated, but taken as 0.1 eV. The transitions between bands are smeared by 0.1 eV, and their lifetimes, which would smooth peaks and dips, are left out.", "A reflectance is a flat surface's at normal incidence, and the colour is that of its mirror reflection in daylight. They and ε are means over polarisations. The film is free-standing and has that mean ε, and the sunlight is AM1.5G. The sphere is far smaller than the wavelength, and a value for a range is a mean over photon energy.", "These are the figures of the magnetic order that is given, and can change much with that order. The plasma energy and colour can be far off if the moments are false.", "The lowest plasmon is taken as the first energy at which ε₁ rises through zero with an ε₂ under 2, or under 5 if that zero is sharp. The strongest peak of energy loss can lie far higher. Over 8 eV ε₁ often grazes zero, so the plasmon can be many eV wide, and another zero could have counted. Its energy hasn't been tested against measurement.", "The remaining notes are on the crystal's structure and ground state.", "r²SCAN puts the magnetic metals Cr, Fe and Co too low in energy beside many of their compounds, so one that has been made can seem unstable, most of all where that element is among its competing phases.", "r²SCAN can give a metal moments that are too large, or that the real one lacks, and can choose the wrong order."], "caution": "The crystal's structure or ground state is in some doubt; see the notes after the results.", "values": {"unscreened_plasma_energy_of_free_electrons_eV": 6.74, "least_unscreened_plasma_energy_over_polarisations_eV": 6.24, "polarisation_of_plasmon_and_onset": "across c", "lowest_plasmon_eV": 9.77, "interband_onset_eV": null, "reflectance_percent": {"450 nm": 58, "550 nm": 58, "633 nm": 60, "650 nm": 62}, "permittivity_at_633_nm": {"ε1": -6.1, "ε2": 19}, "interband_ε2": {"0.5 eV": 51, "0.75 eV": 45, "1 eV": 25, "1.25 eV": 19, "1.5 eV": 22, "2 eV": 18, "3 eV": 16, "5 eV": 6.0}, "plasmonic_quality_−ε1/ε2_at_633_nm": 0.33, "colour_CIELAB": {"L*": 81, "a*": 0, "b*": -1, "C*": 1}, "sunlight_absorbed_by_an_opaque_piece_percent": 33, "daylight_through_a_10_nm_film_percent": 21, "width_of_hyperbolic_range_eV": 0.0, "absorption_of_a_small_sphere_in_water_um2_per_um3": {"400 to 700 nm": 14, "700 to 1350 nm": 4.6}, "mean_interband_ε2_from_800_to_2500_nm": 32}, "structure": {"cell": {"a": 2.515, "c": 8.183}, "sites": [["Fe", "2a", 0, 0, 0], ["Ni", "2c", "1/3", "2/3", 0.25]], "relaxed_in": "r²SCAN", "starting_structure": "a calculated one from the Alexandria database"}, "ground_state": {"method": "r²SCAN", "program": "dft", "energy_above_hull_meV_per_atom": 116, "magnetic_order": "ferromagnetic"}, "notes_on_the_results": {"notes": ["The free electrons' plasma energy is 6.74 eV (7.0 across c and 6.2 along c). The plasmon is given for light polarised across c, where the crystal conducts best. With the transitions between bands, the lowest plasmon lies at 9.77 eV, where that polarisation's ε₁ rises through zero and ε₂, with the free electrons' part, is 1.8. By axis, the lowest plasmons are: none under 8 eV across c and 6.90 eV (a zero at 1.31 eV is too damped) along c.", "Up to 8 eV, the mean ε₂ of the transitions between bands has a local peak of 4.4 at 7.2 eV. For light polarised across c, the ε₂ of the transitions between bands is already over 1 at 0.3 eV, the lowest energy that is looked at, so no onset is given. A clear window, in which it stays under 1 just above the plasmon, is looked for only where the plasmon lies under 5 eV.", "The absorption of a small sphere of it in water has no strong, clear peak between 0.5 and 5 eV, but rises to 91 μm² per μm³ by 5 eV. The sphere's plasmon needs ε₁ near −3.5 and a small ε₂.", "From 1.32 eV to 1.75 eV, ε₁ is negative for one polarisation and positive for another, and that is the widest of several such stretches. But to count as hyperbolic it has to be larger in size than ε₂ in both, and no such range is 0.05 eV wide. Within that stretch it comes nearest at 1.48 eV, where ε is −16 + 23i across c and 3.1 + 24i along c.", "The remaining notes are on the crystal's structure and ground state.", "The crystal lies 116 meV per atom above another structure of this formula, a measured one (COD 9010017) in space group P4/mmm."]}, "run_times": {"this_property": ["r²SCAN single point with independent-particle optics (4 atoms, 5,408 k-points, 76 bands, k·p interpolation between the k-points, spin-polarised): 5.4 min on 4 vCPUs (Intel Xeon)."]}}